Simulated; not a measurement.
{"reaction": "SiMe3(OAc) → SiMe3 + OAc", "what": "Loss of OAc from (acetato)trimethylsilane as a radical, in the gas", "ligands": {"Me": "methyl", "OAc": "acetato"}, "about": "Each species is calculated as one uncharged molecule in vacuum, in its lowest form found, whatever its form in a real solid, liquid or vapour. Molecules are chosen to fill series, and some have never been made.", "series": ["Loss of OAc from MMe3(OAc) as a radical, in the gas", "Loss of X from SiMe3X as a radical, in the gas", "Loss of OAc from Si(OAc)Z3 as a radical, in the gas"], "method": {"program": "The DFT code, in Gaussian basis sets, with all electrons and scalar relativity (X2C).", "structures": "Shapes, conformers and spins were searched with the learned potential OrbMol-v2. The lowest few of each spin were then relaxed in PBE0-D3(BJ), which also gave the harmonic vibrations. That used x2c-TZVPPall on C and H, and the energies' basis on other atoms.", "energies": "Single points on those structures, each with a search for lower electronic states, in x2c-TZVPPall (quadruple zeta from K on) with added diffuse functions, and with no counterpoise correction. Open shells are unrestricted, and so is a singlet where that lowers it. Each species has the spin that is lowest in ωB97M-V, which is the main method. ωB97M(2) is a double hybrid.", "CCSD(T)": "On restricted Hartree–Fock orbitals, in x2c-TZVPPall, plus MP2's change on going to x2c-QZVPPall with added diffuse functions. Hf to Hg instead have cc-pwCVTZ-PP and cc-pwCVQZ-PP, with core potentials. The valence is correlated, with any shells just under it, and the rest is frozen. It isn't extrapolated to a complete basis. Where CCSD(T)'s reference wasn't Hartree–Fock's lowest determinant, both runs of MP2 kept that reference, by maximum overlap. ", "thermal_terms": "An ideal gas at 1 bar, of rigid rotors with PBE0-D3(BJ)'s unscaled harmonic vibrations. The entropy of modes under about 100 cm⁻¹ is damped by Grimme's formula. Only one conformer counts, so entropies and free energies of floppy molecules are rough. All the methods share these terms, and the spin–orbit shift.", "charges_and_bond_orders": "Intrinsic charges and spin populations come from the DFT code's own form of intrinsic atomic orbitals, and bond orders are Wiberg–Mayer indices in similar orbitals.", "spin_orbit_coupling": "Only degenerate radicals' first-order lowering is counted, from their PBE0 orbitals, or for a free atom from the DFT code's built-in PBE atom."}, "check_against_measurements": "This reaction counts as unchecked, as the check had too few cases like it. On 36 measured main-group bond enthalpies (nearly all to H, halogens or alkyls, and none of them to Ga or In), ωB97M-V is off by a mean of 10 kJ/mol (3.1%), and passes the marks that were set beforehand.", "check_of_the_search": "Of 139 random reactions that were searched again, with 2.5 times the effort and other random starts, 0 of 263 species and 2 of 32 saddles came out over 4 kJ/mol lower. The largest fall in a barrier was 41 kJ/mol (13%). The reaction enthalpies moved by a mean of 0.1 kJ/mol (0.04%). That leaves out 1 whose repeat hadn't ended.", "doubts": ["Some of these results are doubtful; see the notes after them."], "products_less_reactants": {"enthalpy_at_298_K_kJ_per_mol": {"ωB97M-V": 526.6, "PBE0-D3(BJ)": 482.8, "r²SCAN-D4": 465.7, "ωB97M(2)": 517.7, "CCSD(T)": 517.0}, "agreement": "The 5 values agree on its sign. They span 61 kJ/mol, or 12% of ωB97M-V's.", "its_parts_kJ_per_mol": {"ωB97M-V electronic energy": 540.1, "spin–orbit shift": 0.0, "PBE0-D3(BJ) zero-point energy": -15.3, "heating to 298 K": 1.8}, "PBE0-D3(BJ)_entropy_at_298_K_J_per_mol_K": 181, "ωB97M-V_Gibbs_energy_at_1_bar_kJ_per_mol": {"298 K": 473, "500 K": 435, "700 K": 398}, "D3(BJ)_dispersion's_part_of_PBE0's_value_kJ_per_mol": 10.8}, "the_broken_bond_in_PBE0-D3(BJ)": {"ligand": "OAc", "binds": "by 1 of its 2 possible donor atoms", "distances_Å": {"Si–O": [1.707, 2.931]}, "sum_of_those_bonds'_orders": 0.69, "relaxed_force_constant_N_per_m": 329, "ligand's_intrinsic_charge_e": -0.51, "ligand's_Bader_charge_e": -0.86, "electronic_energy_to_part_the_unrelaxed_fragments_kJ_per_mol": 514, "their_relaxation_afterwards_kJ_per_mol": {"the rest": -2, "the ligand": -17}}, "ceilings_on_the_rate": {"method": "A rough ceiling, as no path was searched: the equilibrium constant, times the rate at which the two products would rejoin if every collision of hard spheres 5 Å across did so, and at most kT/h. A barrier to rejoining, a change of spin or the need to line up makes the real rate lower, perhaps by powers of ten. It's the forward rate alone, in the high-pressure limit, so a small molecule at a reactor's pressure can be far slower, and a surface far faster. The rates aren't checked against measurements, and an error of 10 kJ/mol changes one 8-fold at 300 °C. The methods share their entropies, whose error can be tenfold too, and isn't in the spread.", "200 °C": {"log10_of_the_rate_per_s": {"ωB97M-V": -38.7, "PBE0-D3(BJ)": -33.9, "r²SCAN-D4": -32.0, "ωB97M(2)": -37.8, "CCSD(T)": -37.7}, "spread_across_methods_in_powers_of_ten": 6.7, "in_ωB97M-V": {"set_by": "the products' parting", "ΔH_kJ_per_mol": 525, "log10_of_the_prefactor_of_exp(−ΔH/RT)_per_s": 19.3}}, "300 °C": {"log10_of_the_rate_per_s": {"ωB97M-V": -28.6, "PBE0-D3(BJ)": -24.6, "r²SCAN-D4": -23.1, "ωB97M(2)": -27.8, "CCSD(T)": -27.7}, "spread_across_methods_in_powers_of_ten": 5.5, "in_ωB97M-V": {"set_by": "the products' parting", "ΔH_kJ_per_mol": 524, "log10_of_the_prefactor_of_exp(−ΔH/RT)_per_s": 19.2}}, "400 °C": {"log10_of_the_rate_per_s": {"ωB97M-V": -21.5, "PBE0-D3(BJ)": -18.1, "r²SCAN-D4": -16.8, "ωB97M(2)": -20.8, "CCSD(T)": -20.7}, "spread_across_methods_in_powers_of_ten": 4.7, "in_ωB97M-V": {"set_by": "the products' parting", "ΔH_kJ_per_mol": 523, "log10_of_the_prefactor_of_exp(−ΔH/RT)_per_s": 19.1}}}, "species": [{"species": "SiMe3(OAc)", "name": "(acetato)trimethylsilane", "formula": "C5H12O2Si", "spin": "singlet", "starts_relaxed": {"by the learned potential": 32, "by DFT, until clearly higher": 2}, "in_PBE0-D3(BJ)": {"bonds_to_the_centre": [{"ligand": "Me", "count": 3, "distances_Å": {"Si–C": 1.859}, "bond_order": 0.89, "relaxed_force_constant_N_per_m": 297, "ligand's_intrinsic_charge_e": -0.29}, {"ligand": "OAc", "count": 1, "binds": "by 1 of its 2 possible donor atoms", "distances_Å": {"Si–O": [1.707, 2.931]}, "sum_of_those_bonds'_orders": 0.69, "relaxed_force_constant_N_per_m": 329, "ligand's_intrinsic_charge_e": -0.51}], "angles_degrees": {"C–Si–C": [111, 113], "C–Si–O": [102, 109, 110]}, "centre's_charge_e": {"intrinsic": 1.38, "Bader": 2.95}, "dipole_moment_D": 1.83, "highest_filled_level_eV": -7.83, "orbital_gap_eV": 7.56, "zero_point_energy_kJ_per_mol": 427.7, "entropy_at_298_K_J_per_mol_K": 441, "strongest_harmonic_infrared_bands_[cm⁻¹,km/mol]": [[869, 392], [1275, 121], [1304, 371], [1398, 151], [1802, 251]], "atoms_Å": "Si 0.000 0.000 0.000; C 1.582 -0.353 -0.911; H 2.406 -0.478 -0.203; H 1.830 0.466 -1.586; H 1.502 -1.272 -1.495; C -0.469 -1.415 1.114; H 0.287 -1.560 1.890; H -1.425 -1.227 1.606; H -0.555 -2.346 0.550; C 0.060 1.605 0.936; H 0.823 1.558 1.718; H -0.898 1.815 1.417; H 0.301 2.433 0.269; O -0.512 1.759 -2.289; C -1.360 0.924 -2.100; C -2.591 0.760 -2.938; O -1.299 0.035 -1.107; H -2.613 -0.245 -3.362; H -2.603 1.502 -3.731; H -3.477 0.863 -2.311"}}, {"species": "SiMe3", "name": "trimethylsilicon", "formula": "C3H9Si", "spin": "doublet", "⟨S²⟩_in_ωB97M-V": 0.751, "starts_relaxed": {"by the learned potential": 16, "by DFT, until clearly higher": 1}, "in_PBE0-D3(BJ)": {"bonds_to_the_centre": [{"ligand": "Me", "count": 3, "distances_Å": {"Si–C": 1.879}, "bond_order": 0.93, "relaxed_force_constant_N_per_m": 273, "ligand's_intrinsic_charge_e": -0.28}], "angles_degrees": {"C–Si–C": [110]}, "centre's_charge_e": {"intrinsic": 0.85, "Bader": 2.1}, "centre's_intrinsic_spin_population": 0.89, "dipole_moment_D": 0.73, "highest_filled_level_eV": -5.2, "orbital_gap_eV": 3.71, "zero_point_energy_kJ_per_mol": 287.4, "entropy_at_298_K_J_per_mol_K": 337, "strongest_harmonic_infrared_bands_[cm⁻¹,km/mol]": [[725, 30], [860, 192], [1261, 46], [3029, 30], [3112, 22]], "atoms_Å": "Si 0.000 0.000 0.000; C 0.054 0.152 1.872; H -0.564 -0.611 2.349; H 1.072 0.048 2.250; H -0.323 1.133 2.182; C 1.090 1.308 -0.794; H 0.731 2.309 -0.529; H 1.080 1.225 -1.882; H 2.124 1.222 -0.457; C -1.767 0.159 -0.618; H -2.412 -0.603 -0.177; H -2.173 1.140 -0.350; H -1.819 0.059 -1.704"}}, {"species": "OAc", "name": "the neutral radical of the acetato ligand", "formula": "C2H3O2", "smiles": "CC([O])=O", "spin": "doublet", "⟨S²⟩_in_ωB97M-V": 0.757}], "notes_on_the_results": {"doubts": ["The DFT code warned of OAc in CCSD(T) (other roots, reference not lowest), so that method's value is less sure."]}, "run_times": ["search over shapes, conformers and spins, with the learned potential OrbMol-v2, 3 runs (7 to 20 atoms): 18 to 58 s each on 4 vCPUs (AMD EPYC).", "PBE0-D3(BJ) relaxations and vibrations, in the DFT code (20 atoms): 135 s on 8 vCPUs (AMD EPYC).", "single points in four functionals, with PBE0's charges and bond orders, in the DFT code (20 atoms): 114 s on 8 vCPUs (AMD EPYC).", "PBE0-D3(BJ) relaxations and vibrations, in the DFT code, 2 runs (7 to 13 atoms): 30 to 73 s each on 4 vCPUs (AMD EPYC).", "single points in four functionals, with PBE0's charges and bond orders, in the DFT code, 2 runs (7 to 13 atoms): 21 to 47 s each on 4 vCPUs (AMD EPYC).", "CCSD(T) in a triple-zeta basis, and MP2 in a quadruple-zeta one, in the DFT code, 2 runs (13 to 20 atoms): 43 to 356 s each on 16 vCPUs (AMD EPYC).", "CCSD(T) in a triple-zeta basis, and MP2 in a quadruple-zeta one, in the DFT code, 2 runs (7 atoms): 58 to 77 s each on 8 vCPUs (AMD EPYC, Intel Xeon).", "PBE0-D3(BJ) single points of the two unrelaxed fragments, in the DFT code (13 atoms): 7 s on 4 vCPUs (AMD EPYC)."]}